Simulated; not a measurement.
{"formula": "CuSnAs2", "space_group": "I-42d", "property": "Mössbauer parameters", "of": {"nucleus": "119Sn"}, "method": {"name": "r²SCAN", "program": "dft", "known_error": "In our tests its isomer shifts missed 27 measured ones by 0.12 mm/s on average, and its splittings were typically a quarter off, and too large for tin(II)."}, "notes": ["The parameters are for atoms at rest. Velocities are for the γ ray of 23.87 keV. The splitting has the sign of eQVzz, for the excited level's tabulated quadrupole moment Q of −132 mb (Stone, IAEA, INDC(NDS)-0833, 2021).", "The isomer shift is against CaSnO₃ or SnO₂, from the density at the nucleus by a straight line that is fitted to the measured shifts of 27 sites. How well it ranks similar crystals hasn't been tested.", "Spin–orbit coupling is left out, which can move the gradients at and beside Sn. In our tests it moved some heavy elements' by next to nothing, and Bi's in Bi₂Se₃ by over half."], "values": {"sites": {"Sn": {"isomer_shift_mm_per_s": 2.0, "quadrupole_splitting_mm_per_s": -0.04, "Vzz_1e21_V_per_m2": 0.53, "asymmetry": 0, "Vzz_axis": "along c"}}}, "structure": {"cell": {"a": 5.748, "c": 11.533}, "sites": [["Cu", "4a", 0, 0, 0], ["Sn", "4b", 0, 0, 0.5], ["As", "8d", 0.2076, 0.25, 0.125]], "relaxed_in": "r²SCAN", "starting_structure": "a calculated one from the Alexandria database"}, "ground_state": {"method": "r²SCAN", "program": "dft", "energy_above_hull_meV_per_atom": 41, "magnetic_order": "none"}, "notes_on_the_results": {"notes": ["By Löwdin's projections, Sn's valence shell holds 1.37 s and 2.22 p electrons, of which the p orbital along the axis of Vzz holds 0.74 electrons, and the two across it 0.74 each on average. These counts move charge from anions to cations, so they compare only between sites with like neighbours, and to about 0.03 electron. In our tests an imbalance of under 0.2 electron followed the gradient poorly. In a few test crystals an s electron was worth about +3.6 mm/s of shift, and a p electron −0.4."]}, "run_times": {"this_property": ["r²SCAN single point with electric field gradients (8 atoms, 2,025 k-points): 19 s on 16 vCPUs (AMD EPYC).", "r²SCAN single point with electric field gradients (8 atoms, 972 k-points): 35 s on 4 vCPUs (AMD EPYC).", "r²SCAN single point (8 atoms, 432 k-points): 27 s on 4 vCPUs (AMD EPYC).", "Together these used 9.2 vCPU-minutes."]}}